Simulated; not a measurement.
{"formula": "VN", "space_group": "Fm-3m", "property": "a calculation that gave no result", "of": {"calculation": "the phonons' Boltzmann equation", "settings": {"functional": "r2SCAN", "temperature": 300, "grain": 100}}, "method": {"name": "the phonons' Boltzmann equation, for the crystal as relaxed in r²SCAN", "program": "dft"}, "notes": ["The remaining notes are on the crystal's structure and ground state.", "A real form can lie above another if it is made at high pressure or temperature. DFT can also misrank two forms, as r²SCAN puts rutile above anatase, and hcp Co above bcc.", "r²SCAN can give a metal moments that are too large, or that the real one lacks, and can choose the wrong order."], "caution": "The crystal's structure or ground state is in some doubt; see the notes after the results.", "structure": {"cell": {"a": 4.148}, "sites": [["V", "4a", 0, 0, 0], ["N", "4b", 0.5, 0.5, 0.5]], "relaxed_in": "r²SCAN", "starting_structure": "a measured one from the Crystallography Open Database"}, "ground_state": {"method": "r²SCAN", "program": "dft", "energy_above_hull_meV_per_atom": 132, "magnetic_order": "antiferromagnetic"}, "notes_on_the_results": {"notes": ["The conductivity isn't settled, since in 9 of the 33 pairs of displaced supercells the electrons settled with other magnetic moments than the crystal's at rest. The supercells have other k-points and another smearing than the ground state, which can change a metal's moments too.", "The remaining notes are on the crystal's structure and ground state.", "The crystal lies 132 meV per atom above another structure of this formula, one from the Materials Project in space group P-6m2.", "In its magnetic order, a distortion strains the crystal by up to 2.0%, which is averaged out in the structure that is given."]}, "run_times": {"this_calculation": ["Drawing of randomly displaced supercells: 1 s on 4 vCPUs (AMD EPYC).", "r²SCAN single point, 70 runs (spin-polarised): from 27 s (16 atoms, 5×5×5 k-mesh) to 11 min (32 atoms, 80 k-points) on 16 vCPUs, summing to 1.8 h.", "Together these used 30 vCPU-hours."]}}